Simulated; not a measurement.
{"formula": "NpF4", "space_group": "C2/c", "property": "altermagnetism and spin splitting", "method": {"name": "r²SCAN+U (U = 1 eV on Np)", "program": "dft", "known_error": "Its classing of a given order agreed with a second analysis for all 137 antiferromagnets in our tests, so it is as sure as the calculated order and structure."}, "notes": ["These values belong to the calculated collinear order, which may well not be the real one, and another order would have others.", "The values leave out spin–orbit coupling.", "The remaining notes are on the crystal's structure and ground state.", "The moments on neptunium are the spins alone, without the orbital moment, which opposes the spin and is usually as large or larger. The real moments on neptunium, and their order, may be quite different, or they may vanish.", "With spin–orbit coupling a gap in r²SCAN+U is usually too narrow, so it needn't be nearer the real one than the gap without.", "r²SCAN+U can choose the wrong magnetic order, or give one to a crystal that really has none."], "caution": "The crystal's structure or ground state is in some doubt; see the notes after the results.", "structure": {"cell": {"a": 12.696, "b": 10.828, "c": 8.333, "beta": 126.67}, "sites": [["Np", "4e", 0, 0.2151, 0.25], ["Np", "8f", 0.2059, 0.4277, 0.8314], ["F", "4c", 0.25, 0.25, 0], ["F", "4e", 0, 0.6016, 0.25], ["F", "8f", 0.1067, 0.2943, 0.5722], ["F", "8f", 0.1202, 0.0557, 0.4544], ["F", "8f", 0.1214, 0.3781, 0.2891], ["F", "8f", 0.1223, 0.1512, 0.1488], ["F", "8f", 0.2104, 0.4693, 0.1057]], "relaxed_in": "r²SCAN+U (U = 1 eV on Np)", "starting_structure": "a calculated one from the Materials Project"}, "values": {"is_altermagnet": false, "largest_spin_moment_within_a_sphere_μB": 2.62, "best_other_order_less_best_altermagnet_meV_per_magnetic_atom": -0.6}, "ground_state": {"method": "r²SCAN+U", "program": "dft", "energy_above_hull_meV_per_atom": 0, "magnetic_order": "antiferromagnetic", "kind_of_order_is_decided_in_this_method": false}, "notes_on_the_results": {"notes": ["In the calculated order, spins are opposed in all of the Np2–Np2 pairs at 4.45 Å and in all of the Np1–Np2 pairs at 4.45 Å. An element's sites are numbered as they come in the structure. The real crystal's pattern can be another.", "It isn't an altermagnet, since an inversion takes one spin's atoms to the other's, which makes the two spins' bands the same at every k-point. Of the orders that were searched, the best altermagnet lies 0.6 meV per Np higher. That compares the best order of each sort on the structure and k-points of the search's rougher runs, and so leaves out what each gains by relaxing.", "The remaining notes are on the crystal's structure and ground state.", "The magnetic order is undecided, since the lowest states are too close to rank with confidence."]}}